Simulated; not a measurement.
{"film": "amorphous InGaZnO₄", "defect": "one F in place of an O", "series": "F atoms in place of O in amorphous InGaZnO₄, from site to site", "method": "Plane-wave PAW DFT in our DFT code, at the one k-point (¼, ¼, ¼) and at the film's own fixed lattice. r²SCAN found the structures, with the middle of a smooth cutoff at 330 eV in the searches and then at 540 eV. HSE06, DD-PBE0 and HISS are single points at those structures, at 510 eV. DD-PBE0 has 1/ε∞ = 0.276 of exact exchange, by the film's calculated ε∞, and HISS is a double range-separated hybrid. An even number of electrons was relaxed without spin, and then tested for a lower magnetic state in r²SCAN, but not in the hybrids. \"HSE06, relaxed\" is no single point, but has each structure converged again in HSE06. At each charge DFT relaxed starting structures about the site. Where a first round of those gave a form of the wanted sort, with an even number of electrons, a learned potential proposed more. The lowest form of that sort was taken, which needn't be the lowest in the cell. Where hops were searched, it then settled, step by step, into any lower minimum that it reaches with its charge kept, either over less than 0.2 eV or, if that minimum is no hop away, by a way no higher than its lowest hop. The film wasn't annealed about it. At +1 it's the ion F⁻ at the chosen O's site, or within 2.5 Å of it. At −1, r²SCAN searched for a form that traps two further electrons on metals, of which one lies within 4.2 Å of that site or of the ion. Where there is none, or the level (+1/−1) lies over the conduction edge, it's a shallow donor as far as this search shows, and any such trap is at most metastable. Its starts had the ion at or beside its site, so that form and level are for an ion that has had no time to diffuse away. Parting into a neutral vacancy and a distant ion is often lower, and is estimated apart, where both were calculated. That adds the vacancy's formation energy to that of the added ion that is its cell's lowest in r²SCAN, with no interaction or barrier. Charge 0 wasn't searched, since all three traps of one electron that we tested gave it to the band in a larger cell. A formation energy has the Fermi level at the same method's conduction edge, counts F from ½F₂ and O from ½O₂ at rest, and has Kumagai and Oba's correction for a charge's images. A level (q/q′) is the Fermi level at which those charges' lowest forms tie. Unless they say otherwise, levels are counted from the same method's conduction edge in the perfect cell, with its atoms at rest, so a positive one is in the band. The valence edge is that cell's highest filled level, and a level under it means that the holes would rather be in the band. Two charges' forms may lie at different places, and what is calculated from both then includes the energy of that move. The edges are from a 2×2×2 mesh through Γ. Electrons that spread over more than a quarter of the atoms are the band's, and give no value. Atoms' charges and spins, lengths and harmonic wavenumbers are r²SCAN's, the last with all but the defect's own atoms held. A free energy adds the ideal gases, those atoms' modes and an O₂'s spin states, less the chosen O's three modes for each O of the film that those atoms include or replace, and no other change in the film's vibrations or edges. To see whether the glass itself had relaxed, each of r²SCAN's forms was undone and relaxed, which can miss a gain. A form one hop away wasn't, and may include one. It's the end of a hop that was recorded, and others may end lower. In, Ga and Zn count as bonded to O, F or N within 2.65, 2.35 and 2.5 Å, and to Cl within 0.35 more. Two anions are bonded within 2.1 Å, or 2.3 with Cl. A metal's count of O leaves out an added O₂. Its bond to O is broken or made if it passes that length by 0.15 Å on both sides. Coordinates are in Å from the middle of the defect's anions, or from the O that has most of a lone hole, as are a form's distances to the chosen site and to other forms. The film's change leaves out any atom that is added or taken out, with its bonds.", "film's_making": "The film is modelled by 8 cubic, periodic and stoichiometric cells of 168 atoms, with no surface and no hydrogen of their own. A learned potential cooled each from a melt, at 10 K/ps from 1,900 to 700 K, at no pressure. r²SCAN relaxed the cells to zero pressure, though a cube keeps a shear stress of about 1 GPa, and aged them: it put a vacancy (neutral, and +2) or a proton at each O, or a hydride beside each metal atom, relaxed, undid that and relaxed again, and kept any form that was over 0.04 eV lower with no O–O or metal–metal bond. A wider search can still find lower ones. A sputtered or ALD film isn't made so, and its structure may differ.", "known_errors": "At 30 sites of ten such defects in three compositions, r²SCAN's search was repeated with up to twice the starts and other random shakes. Of their 55 forms, 51 kept their energy within 0.05 eV. The other four differed by 0.3 to 0.5 eV (20 to 35% of r²SCAN's mean gap), two each way, so a search can miss a lower form. The two that fell were among the five traps beside F or Cl, so the level (+1/−1) may well be too high, there by 0.15 eV. In cells four times as large, relaxed again in r²SCAN at the lower cutoff and with no new search, 55 formation energies moved by 0.13 eV, and 39 levels by 0.12 (root mean squares; both about 9% of that gap). Those of charged added O, of two holes and of two trapped electrons moved by up to 0.5. At the same structures, 16 r²SCAN levels differed in VASP by 0.04 eV, and 47 formation energies by 0.08 (root mean squares; 3 and 6% of that gap). From each method's conduction edge, 27 two-electron levels of added O, and of N, F or Cl in an O's place, lay on average 0.60 eV higher in r²SCAN than in the RPA with G₀W₀'s edge, and 0.42 higher in HSE06 (20 and 14% of G₀W₀'s gap). DD-PBE0's and HISS's differed from the RPA's by 2 and 4% of it (root mean squares).", "lab_check": "No energy or level of this defect in an amorphous film was compared with a measurement, so those and their trends with composition are unchecked. In crystals, the enthalpies of making ZnF₂ and GaF₃ from their metals' oxides and F₂, with O₂ given off, were compared with measured ones, at 298 K and with r²SCAN's harmonic modes. HSE06's were 2.5% off (0.05 eV for each F; a root mean square), within our bar of 0.2 eV, r²SCAN's and DD-PBE0's 3%, and HISS's 6%. In crystalline In₂O₃ and ZnO, r²SCAN's search found no form that traps further electrons. That agrees with measured films of In₂O₃ and (Mg,Zn)O, in which F is a shallow donor, though most of their F gives no carrier. HSE06's gap of amorphous InGaZnO₄ is 21% under measured ones, and DD-PBE0's and HISS's are 8 to 9% over.", "cell": {"atoms": "In24 Ga24 Zn24 O96", "side_Å": 12.92, "film's_density_g/cm³": 5.84}, "site": "cell 3, site 151 (In3Zn), an O that was chosen at random, apart from its cell's others", "that_O_in_the_perfect_film": {"its_metals_(and_how_many_O_each_has)": "Zn at 1.97 Å (4 O), In at 2.06 Å (5 O), In at 2.20 Å (5 O), In at 2.21 Å (6 O)", "Bader_charge_e": -1.3, "electron's_potential_energy_over_the_mean_at_O_eV": -0.24, "atoms_within_3.5_Å_of_it_xyz": "O 0.00 0.00 0.00; Zn -1.29 -0.25 1.46; In -0.93 0.96 -1.57; In 1.05 -1.55 -1.17; In 1.70 0.35 1.38; O -0.10 -0.61 -2.71; O 2.02 -1.74 0.88; O 0.17 -0.52 2.76; O 2.66 1.05 -0.43; O -2.27 -1.76 0.80; O -1.78 1.72 1.86; O 0.55 2.24 -2.16; O 1.26 2.42 1.89; O -0.15 -3.26 -1.07"}, "cell's_gap_eV": {"r²SCAN": 1.26, "HSE06": 2.38, "DD-PBE0": 3.33, "HISS": 3.27, "HSE06, relaxed": 2.4}, "calculated_static_permittivity_in_the_correction": 13.1, "charges": [{"charge": "+1", "starting_structures": "26, of which 1 went to another place or bonding", "it_is": "a fluoride ion", "its_anions": [{"atom": "F", "its_metals_(and_how_many_O_each_has)": "Zn at 2.08 Å (3 O), In at 2.13 Å (4 O), In at 2.40 Å (5 O), In at 2.47 Å (4 O)", "Bader_charge_e": -0.8}], "from_the_chosen_site_Å": 0.16, "film's_change": {"furthest_move": "O by 0.30 Å"}, "atoms_within_3.5_Å_xyz": "F 0.00 0.00 0.00; Zn -1.32 -0.37 1.56; In -0.93 0.85 -1.72; In 1.87 0.24 1.48; In 1.24 -1.76 -1.22; O -0.05 -0.81 -2.61; O 0.24 -0.64 2.69; O 2.65 0.85 -0.45; O 2.05 -1.81 0.81; O -2.15 -1.81 0.66; O -1.72 1.56 1.85; O 0.62 2.05 -2.20; O 1.32 2.29 1.89; O -2.04 2.60 -1.10", "its_own_atoms'_wavenumbers_cm⁻¹": [406, 282, 186], "formation_energy_eV": {"r²SCAN": -0.66, "HSE06": -0.37, "DD-PBE0": 0.03, "HISS": 0.05, "HSE06, relaxed": -0.32}, "of_which_the_images'_correction_in_r²SCAN_eV": 0.12, "to_add_for_a_free_energy_eV": {"against": "1 bar of F₂ and 0.2 bar of O₂", "100 °C": -0.07, "250 °C": -0.1, "400 °C": -0.13}}, {"charge": "−1", "starting_structures": "40, of which 25 shared their charge with a band, or had no bond to hold it", "it_is": "a fluoride ion, with two electrons trapped near it", "its_anions": [{"atom": "F", "its_metals_(and_how_many_O_each_has)": "Zn at 2.07 Å (3 O), Zn at 2.13 Å (4 O), Zn at 2.21 Å (4 O), Zn at 2.23 Å (3 O)", "Bader_charge_e": -0.81}], "trapped_electrons": {"of_the_highest_filled_level": "In with 4 O has 22% (and gains 0.70 e), Zn with 3 O has 16% (and gains 0.32 e)", "closest_of_those_metals": "In–Zn at 2.58 Å, against 3.28 in the perfect film"}, "from_the_chosen_site_Å": 3.83, "film's_change": {"furthest_move": "O by 0.77 Å", "move_over_0.5_Å": "2 O, 2 In and 2 Zn", "bonds_broken": "2 In–O, 1 Ga–O and 1 Zn–O", "bonds_made": "1 In–O, 1 Ga–O and 1 Zn–O"}, "atoms_within_3.5_Å_xyz": "F 0.00 0.00 0.00; Zn 1.72 0.23 -1.12; Zn 0.12 1.78 1.16; Zn -0.97 -1.20 1.58; Zn -0.89 -1.30 -1.57; O 0.90 -1.39 -2.03; O 1.24 2.32 -0.43; O -1.12 0.73 2.35; O -2.24 -1.57 -0.07; O 0.91 -0.99 2.60; O 3.12 -0.14 0.25; Zn 2.43 0.13 2.04; O -2.28 -0.19 -2.31; O -1.26 3.14 0.71; Ga -3.39 -0.19 -0.76", "its_own_atoms'_wavenumbers_cm⁻¹": [345, 299, 158], "trapped_electrons'_Kohn–Sham_level_from_the_conduction_edge_eV": {"r²SCAN": -0.58, "HSE06": -1.22, "DD-PBE0": -2.06, "HISS": -1.73, "HSE06, relaxed": -1.29}, "formation_energy_eV": {"r²SCAN": -0.22, "HSE06": -0.42, "DD-PBE0": -0.8, "HISS": -0.62, "HSE06, relaxed": -0.44}, "of_which_the_images'_correction_in_r²SCAN_eV": 0.09, "to_add_for_a_free_energy_eV": {"against": "1 bar of F₂ and 0.2 bar of O₂"}}], "between_the_charges'_forms_in_r²SCAN_Å": {"+1 and −1": 3.8}, "levels_from_the_conduction_edge_eV": {"(+1/−1)": {"r²SCAN": 0.22, "HSE06": -0.02, "DD-PBE0": -0.42, "HISS": -0.34, "HSE06, relaxed": -0.06}}, "stablest_of_these_charges_at_the_conduction_edge,_before_any_hop": {"r²SCAN": "+1", "HSE06": "−1", "DD-PBE0": "−1", "HISS": "−1", "HSE06, relaxed": "−1"}, "those_methods_agree_on_it": false, "formation_energy_of_this_site's_bare_vacancy,_before_any_settling_elsewhere,_by_charge_eV": {"+2": {"r²SCAN": 3.18, "HSE06": 3.57, "DD-PBE0": 4.5, "HISS": 5.16, "HSE06, relaxed": 3.65}, "0": {"r²SCAN": 3.34, "HSE06": 3.1, "DD-PBE0": 3.17, "HISS": 3.58, "HSE06, relaxed": 3.12}}, "energy_of_filling_it_from_½F₂,_with_electrons_at_the_conduction_edge_eV": {"from charge 0 to +1": {"r²SCAN": -4.0, "HSE06": -3.48, "DD-PBE0": -3.14, "HISS": -3.53, "HSE06, relaxed": -3.44}, "from charge +2 to +1": {"r²SCAN": -3.84, "HSE06": -3.94, "DD-PBE0": -4.47, "HISS": -5.11, "HSE06, relaxed": -3.97}}, "if_it_parts_into_that_vacancy_and_a_distant_ion": {"added_ions_compared_in_this_cell": 4, "formation_energy_of_the_lowest_at_−1_eV": {"r²SCAN": -3.51, "HSE06": -3.45, "DD-PBE0": -3.91, "HISS": -4.06, "HSE06, relaxed": -3.49}, "its_sum_with_the_neutral_vacancy's_eV": {"r²SCAN": -0.18, "HSE06": -0.35, "DD-PBE0": -0.74, "HISS": -0.48, "HSE06, relaxed": -0.36}, "that_sum_over_the_searched_form_at_−1_eV": {"r²SCAN": 0.04, "HSE06": 0.06, "DD-PBE0": 0.07, "HISS": 0.14, "HSE06, relaxed": 0.08}, "level_(+1/−1)_with_that_sum,_from_the_conduction_edge_eV": {"r²SCAN": 0.24, "HSE06": 0.01, "DD-PBE0": -0.38, "HISS": -0.27, "HSE06, relaxed": -0.02}}, "notes": ["At charge −1 the ion lies 3.8 Å from its site, so that form may be better seen as an added ion near a neutral vacancy.", "In r²SCAN it's a shallow donor here, unless the ion can leave its site behind, and this form at −1 is at most metastable."], "note_on_the_runs": "A run of rough relaxations has up to four, with the time of all and the steps of the longest.", "run_times": ["rough r²SCAN relaxations of a search, in our DFT code, 29 runs (168 atoms): 67 to 2,079 s each on 4 vCPUs (AMD EPYC, Intel Xeon).", "relaxations with a learned potential, and not DFT (168 atoms): 11 s on one shared H100.", "r²SCAN relaxation and single point, in our DFT code, 3 runs (168 atoms): 182 to 602 s each on 8 vCPUs (AMD EPYC, Intel Xeon).", "single points in HSE06, DD-PBE0, HISS, with the search for lower states, in our DFT code, 2 runs (168 atoms): 54 to 67 s each on one H100.", "HSE06 relaxation and single point, in our DFT code, 2 runs (168 atoms): 28 s each on one H100.", "r²SCAN force constants by finite differences, in our DFT code, 3 runs (168 atoms): 190 to 336 s each on 8 vCPUs (AMD EPYC, Intel Xeon).", "the molecule F₂ in each method, with its modes, in our DFT code (2 atoms): 120 s on 8 vCPUs (AMD EPYC).", "the molecule O₂ in each method, in our DFT code (2 atoms): 231 s on 8 vCPUs (AMD EPYC).", "single points in HSE06, DD-PBE0, HISS, with the search for lower states, in our DFT code (168 atoms): 38 s on one H200.", "HSE06 relaxation and single point, in our DFT code (168 atoms): 26 s on one H200.", "single points in r²SCAN, HSE06, DD-PBE0, HISS, with the search for lower states, in our DFT code (168 atoms): 125 s on one H200.", "single points in HSE06, with the search for lower states, in our DFT code (168 atoms): 37 s on one H200."]}